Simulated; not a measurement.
{"formula": "Ga7AlAs8", "space_group": "F-43m", "property": "a dopant's or impurity's charge states, levels and formation energy", "of": {"defect": "H on As's site", "site": ["As", "16e", 0.875, 0.875, 0.875]}, "series": ["Guests on As's site in Ga7AlAs8 (F-43m)", "H on As's site in different crystals"], "results": {"r²SCAN": {"method": {"name": "r²SCAN supercell at one k-point, searched from several starting structures in PBEsol, corrected for its size, and set against HSE06's band edges, with the energies of the states that are stable or nearly so from a larger supercell of 128 atoms at four k-points", "program": "VASP 6.6.1 for the supercells and the alignment of the band edges, and our DFT code for the host's permittivities, gap in HSE06 and competing phases, with our own scripts for the search, the relaxations and the size correction", "known_error": "As it's run here, against 16 measured levels of s and p elements on a site (12 in Si or Ge), this method was 0.09 eV off on average, or 7% of the gap (34% at worst), where guessing mid-gap is 31% off. That passed our mark. It gave no value for 2 more. The tests of the method as it's run here weren't blind: the calculation, and our rules for which values count, were refined after results on those cases had been seen, though nothing was fitted to them. Formation energies were checked only for 8 interstitial 3d metals in Si, and were 0.43 eV (16%) from measured ones on average, and mostly too low.", "formation_energies": "They are VASP's, all shifted by under 0.01 eV, which is our DFT code's difference from it on single points at a charge of 0, each with its own elements. That is because VASP's PAW files here are lighter."}, "values": {"host_band_gap_in_HSE06_eV": 1.48, "stable_charges": [2, 0, -2], "transition_levels": [{"charges": "+2/0", "above_valence_band_eV": 0.55, "below_conduction_band_eV": 0.93}, {"charges": "0/-2", "above_valence_band_eV": 1.09, "below_conduction_band_eV": 0.4}], "formation_energy_with_fermi_level_at_valence_band_top_eV": {"+2": 2.04, "+1": 2.76, "0": 3.15, "-1": 4.34, "-2": 5.32, "-3": 7.12}, "formation_energy_with_fermi_level_in_mid_gap_eV": 3.15, "growth_for_these_energies": {"favours_the_defect": "most", "chemical_potentials_from_elements_at_0_K_eV": {"H": -0.71, "As": -0.9}, "in_equilibrium_with": ["elemental Ga", "H₂ gas at 1000 K and 1 bar", "solid GaAs from the Materials Project"]}, "capture_of_a_carrier": {"check_of_the_relaxation_energy": {"method": "r²SCAN in VASP, on its own structures, corrected for each cell's size", "in_the_first_supercell_at_one_k_point_eV": 0.3, "in_128_atoms_with_four_k_points_eV": 0.36}, "charge_before": 2, "captures": "electron", "zero_phonon_line_eV": 0.77, "relaxation_energy_eV": 0.3, "mean_phonon_energy_meV": null, "huang_rhys_factor": null, "classical_barrier_to_nonradiative_capture_eV": 0.18, "emission_peak_if_radiative_eV": 0.47, "emission_width_at_300_K_eV": null}}, "bader_charges": {"method": "Bader's partition of r²SCAN's density in our DFT code, on VASP's structures and spins, in units of e. They are usually much smaller than formal charges.", "by_the_cell's_charge": {"+2": {"guest": -0.42, "atom_that_it_replaces": -0.77, "nearest_neighbours": [{"element": "Ga", "count": 1, "mean_charge": 0.88, "in_the_perfect_crystal": 0.77}]}, "0": {"guest": -0.4, "atom_that_it_replaces": -0.77, "nearest_neighbours": [{"element": "Ga", "count": 1, "mean_charge": 0.84, "in_the_perfect_crystal": 0.77}]}, "−2": {"guest": -0.4, "atom_that_it_replaces": -0.77, "nearest_neighbours": [{"element": "Ga", "count": 1, "mean_charge": 0.79, "in_the_perfect_crystal": 0.77}]}}}, "second_code": {"method": "Our DFT code repeated the stable states in r²SCAN as single points on VASP's structures and spins, with its own PAW files and its own energies of the elements. It then searched each for a lower electronic state, with the spin free and the atoms held. The structures, the band edges, any change in a larger supercell and any hydrogen-like estimate are taken from the first calculation, so those aren't checked.", "levels_above_valence_band": {"(+2/0)": {"VASP_eV": 0.55, "dft_eV": 0.56, "difference_as_percent_of_the_gap": 0.8}, "(0/−2)": {"VASP_eV": 1.09, "dft_eV": 1.08, "difference_as_percent_of_the_gap": -0.5}}, "formation_energy_from_the_elements_in_mid_gap": {"VASP_eV": 3.35, "dft_eV": 3.34, "difference_as_percent": -0.1}, "search_by_charge": {"+2": "It found no state more than 0.05 eV lower.", "0": "It found no state more than 0.05 eV lower.", "−2": "It found no state more than 0.05 eV lower."}}, "g0w0": {"method": "Our DFT code ran G₀W₀ from r²SCAN, without spin–orbit coupling, on the host's own cell, with a k-mesh of 2×2×2, and on the defect's closed shells, with the supercell's 64 sites and one k-point. A closed shell's quasiparticle gives the level with the atoms held, and our own code corrects that for the cell's size, taking its charge as a point. VASP's energy of the relaxation that follows is added where an electron leaves, and subtracted where one arrives. A level that takes several electrons at once is the mean of its steps. These levels weren't converged in the cell's size or checked against measurements, and a d or f level can depend strongly on the functional from which G₀W₀ starts.", "host's_gap_eV": 1.55, "levels": {"(0/−2)": {"r²SCAN's_level_as_percent_of_HSE06's_gap": 73, "G₀W₀'s_level_above_its_valence_band_eV": 1.27, "as_percent_of_its_gap": 82, "steps": [{"from_charge": 0, "to_charge": -1, "G₀W₀'s_level_with_the_atoms_held_eV": 1.95, "r²SCAN's_relaxation_energy_eV": 0.4, "change_in_a_larger_supercell_eV": -0.15}, {"from_charge": -2, "to_charge": -1, "G₀W₀'s_level_with_the_atoms_held_eV": 0.87, "r²SCAN's_relaxation_energy_eV": 0.37, "change_in_a_larger_supercell_eV": -0.11}]}}}}, "HSE06": {"method": {"name": "HSE06 supercell at one k-point, with the atoms relaxed from where r²SCAN left them after a search in PBEsol, and also from where the other hybrid did, and corrected for its size, with r²SCAN's changes of energy in a larger supercell of 128 atoms at four k-points", "program": "Our DFT code, after the semilocal runs in VASP 6.6.1, with our own scripts for the search, the relaxations and the size correction", "known_error": "As it's run here, against 18 measured levels of s and p elements on a site (13 in Si or Ge), this method was 0.08 eV off on average, or 9% of the gap (36% at worst), and mostly too high, where guessing mid-gap is 32% off. That passed our mark. The tests of the method as it's run here weren't blind: the calculation, and our rules for which values count, were refined after results on those cases had been seen, though nothing was fitted to them."}, "values": {"host_band_gap_eV": 1.48, "stable_charges": [2, 0, -2], "transition_levels": [{"charges": "+2/0", "above_valence_band_eV": 0.63, "below_conduction_band_eV": 0.85}, {"charges": "0/-2", "above_valence_band_eV": 1.13, "below_conduction_band_eV": 0.36}]}}, "DD-RSH-CAM": {"method": {"name": "DD-RSH-CAM supercell at one k-point, with the atoms relaxed from where r²SCAN left them after a search in PBEsol, and also from where the other hybrid did, and corrected for its size, with r²SCAN's changes of energy in a larger supercell of 128 atoms at four k-points", "program": "Our DFT code, after the semilocal runs in VASP 6.6.1, with our own scripts for the search, the relaxations and the size correction", "known_error": "As it's run here, against 16 measured levels of s and p elements on a site (13 in Si or Ge), this method was 0.10 eV off on average, or 10% of the gap (42% at worst), and mostly too high, where guessing mid-gap is 31% off. That passed our mark. It gave no value for 2 more. The tests of the method as it's run here weren't blind: the calculation, and our rules for which values count, were refined after results on those cases had been seen, though nothing was fitted to them."}, "values": {"host_band_gap_eV": 1.71, "stable_charges": [2, 0, -2], "transition_levels": [{"charges": "+2/0", "above_valence_band_eV": 0.59, "below_conduction_band_eV": 1.12}, {"charges": "0/-2", "above_valence_band_eV": 1.16, "below_conduction_band_eV": 0.55}]}}}, "formation_energy_from_the_elements_in_mid_gap": {"about": "The guest comes from its element at 0 K, and any atom that it replaces returns to its own, so no compound limits their chemical potentials. The Fermi level is in the middle of HSE06's gap, and each method has its own lowest charge there. The elements have r²SCAN's structures and magnetic orders in each method, but for weak moments and moves worth under 0.05 eV, and any change that r²SCAN found in a larger supercell is added in each. Unless it's noted otherwise, the r²SCAN and rev-vdW-DF2 values are VASP's, shifted by our DFT code's difference from it on single points in r²SCAN. The HSE06 value comes from the same code and supercells as its levels, with no dispersion forces. The rev-vdW-DF2 value comes from single points in VASP on r²SCAN's structures and spins, at each charge within 0.5 eV of the lowest in r²SCAN. HSE06's and rev-vdW-DF2's formation energies haven't been checked against measurements.", "r²SCAN": {"program": "VASP, shifted towards our DFT code", "charge": 0, "energy_eV": 3.34}, "HSE06": {"program": "our DFT code", "charge": 0, "energy_eV": 3.35, "by_charge_with_fermi_level_at_valence_band_top_eV": {"+2": 2.09, "0": 3.35, "−2": 5.61}}, "rev-vdW-DF2": {"program": "VASP, shifted towards our DFT code", "charge": 0, "energy_eV": 2.75}, "agreement": {"on_the_sign": "they agree", "spread_eV": 0.6, "spread_as_percent_of_the_mean_size": 19}}, "explaining_quantities": {"about": "These are for the first supercell, and the charges that came out stable, except those whose energy is only an estimate. Each functional relaxes from the last one's structure, and stops once it's predicted to gain under 8 meV more (16 in r²SCAN, after its first step), so distances may be a few hundredths of an Å off its own minimum, or still the last one's. One k-point can split bonds that should be equal, by as much as 6% for a soft centre in a narrow gap, and so a splitting of that size doesn't show a real distortion. A guest's move off its site may be false too. Orbitals are Kohn–Sham ones at the supercell's one k-point, which misses the band edges, and count from that functional's own valence-band top with no correction for the cell's charge, so they aren't transition levels. The nearest atoms needn't all be bonded.", "host_band_edges_on_r²SCAN's_structure_with_the_mean_potentials_aligned": {"r²SCAN": {"valence_band_top_eV": 0.0, "conduction_band_bottom_eV": 1.06}, "HSE06": {"valence_band_top_eV": -0.17, "conduction_band_bottom_eV": 1.31}}, "host_static_permittivity_in_r²SCAN_principal_values": [13.1, 13.1, 13.1], "r²SCAN": {"moments_and_shares": "within VASP's atomic spheres", "nearest_atoms_of_the_replaced_atom_Å": {"Ga": [2.45, 2.46, 2.46, 2.46]}, "by_charge": {"+2": {"nearest_atoms_Å": {"Ga": [1.59, 3.11, 3.21, 3.35]}, "guest_off_its_site_Å": 0.76, "largest_move_of_a_host_atom_Å": 0.5, "the_cell's_moment_μB": 0, "highest_filled_orbital": {"eV": -0.36, "percent_on_the_guest": 0}, "lowest_empty_orbital": {"eV": 1.25, "percent_on_the_guest": 1}}, "0": {"nearest_atoms_Å": {"Ga": [1.58, 2.66, 2.66, 3.23]}, "guest_off_its_site_Å": 0.98, "largest_move_of_a_host_atom_Å": 0.51, "the_cell's_moment_μB": 0, "highest_filled_orbital": {"eV": -0.22, "percent_on_the_guest": 1}, "lowest_empty_orbital": {"eV": 1.47, "percent_on_the_guest": 0}}, "-2": {"nearest_atoms_Å": {"Ga": [1.57, 2.15, 2.73, 2.97]}, "guest_off_its_site_Å": 1.19, "largest_move_of_a_host_atom_Å": 0.83, "the_cell's_moment_μB": 0, "highest_filled_orbital": {"eV": 0.31, "percent_on_the_guest": 1}, "lowest_empty_orbital": {"eV": 1.39, "percent_on_the_guest": 0}}}}, "HSE06": {"moments_and_shares": "Hirshfeld's and Voronoi's, in our DFT code", "nearest_atoms_of_the_replaced_atom_Å": {"Ga": [2.45, 2.46, 2.46, 2.46]}, "by_charge": {"+2": {"nearest_atoms_Å": {"Ga": [1.62, 3.15, 3.19, 3.32]}, "guest_off_its_site_Å": 0.73, "largest_move_of_a_host_atom_Å": 0.5, "the_cell's_moment_μB": 0, "highest_filled_orbital": {"percent_on_the_guest": 0}, "lowest_empty_orbital": {"eV": 1.67, "percent_on_the_guest": 6}}, "0": {"nearest_atoms_Å": {"Ga": [1.55, 2.65, 2.65, 3.22]}, "guest_off_its_site_Å": 0.98, "largest_move_of_a_host_atom_Å": 0.53, "the_cell's_moment_μB": 0, "highest_filled_orbital": {"eV": -0.23, "percent_on_the_guest": 2}, "lowest_empty_orbital": {"eV": 1.86, "percent_on_the_guest": 5}}, "-2": {"nearest_atoms_Å": {"Ga": [1.56, 2.34, 2.61, 2.85]}, "guest_off_its_site_Å": 1.06, "largest_move_of_a_host_atom_Å": 1.16, "the_cell's_moment_μB": 0, "highest_filled_orbital": {"eV": 0.26, "percent_on_the_guest": 3}, "lowest_empty_orbital": {"eV": 1.82, "percent_on_the_guest": 3}}}}, "DD-RSH-CAM": {"moments_and_shares": "Hirshfeld's and Voronoi's, in our DFT code", "nearest_atoms_of_the_replaced_atom_Å": {"Ga": [2.46, 2.46, 2.46, 2.46]}, "by_charge": {"+2": {"nearest_atoms_Å": {"Ga": [1.64, 3.08, 3.12, 3.26]}, "guest_off_its_site_Å": 0.68, "largest_move_of_a_host_atom_Å": 0.46, "the_cell's_moment_μB": 0, "highest_filled_orbital": {"percent_on_the_guest": 0}, "lowest_empty_orbital": {"eV": 1.69, "percent_on_the_guest": 7}}, "0": {"nearest_atoms_Å": {"Ga": [1.58, 2.62, 2.63, 3.14]}, "guest_off_its_site_Å": 0.95, "largest_move_of_a_host_atom_Å": 0.55, "the_cell's_moment_μB": 0, "highest_filled_orbital": {"eV": -0.22, "percent_on_the_guest": 3}, "lowest_empty_orbital": {"eV": 1.89, "percent_on_the_guest": 6}}, "-2": {"nearest_atoms_Å": {"Ga": [1.6, 2.18, 2.61, 2.89]}, "guest_off_its_site_Å": 1.12, "largest_move_of_a_host_atom_Å": 0.87, "the_cell's_moment_μB": 0, "highest_filled_orbital": {"eV": 0.4, "percent_on_the_guest": 5}, "lowest_empty_orbital": {"eV": 1.88, "percent_on_the_guest": 4}}}}}, "structure": {"host": {"relaxed_in": "r²SCAN", "relaxed_by": "our DFT code", "cell": {"a": 11.34}, "sites": [["Ga", "4a", 0, 0, 0], ["Ga", "24g", 0.0002, 0.25, 0.25], ["Al", "4b", 0.5, 0.5, 0.5], ["As", "16e", 0.3751, 0.3751, 0.3751], ["As", "16e", 0.875, 0.875, 0.875]], "starting_structure": "an ordered model of a disordered alloy, made by putting other elements into a structure from the Materials Project or the Crystallography Open Database and relaxing it with the learned potential PET-OMat"}, "defect_in_r²SCAN": {"supercell_vectors_Å": [[0.0, 11.34, 0.0], [-11.34, 0.0, 0.0], [0.0, 0.0, 11.34]], "the_16_nearest_atoms_from_the_guest_by_charge_Å": {"+2": [["Ga", 0.93, -0.96, -0.86], ["Ga", -2.07, 2.02, -1.16], ["Ga", 1.25, 2.03, 2.15], ["Ga", -2.13, -1.34, 2.21], ["As", 2.39, 0.37, -2.32], ["As", -0.42, -2.43, -2.31], ["As", 2.36, -2.43, 0.51], ["As", -0.38, 3.24, -2.35], ["As", -3.29, 0.33, -2.34], ["As", 2.43, 3.23, 0.46], ["As", -3.29, -2.49, 0.47], ["As", 2.42, 0.33, 3.37], ["As", -0.39, -2.48, 3.37], ["Al", 1.01, 1.77, -3.75], ["Ga", -1.84, -1.08, -3.76], ["Ga", 3.83, 1.77, -0.94]], "0": [["Ga", -0.92, -0.89, 0.92], ["Ga", -0.46, 2.03, -1.66], ["Ga", 1.67, 2.03, 0.46], ["Ga", 2.18, -0.98, -2.17], ["As", -2.32, -2.27, -0.51], ["As", 0.52, -2.27, 2.32], ["As", -2.31, 0.58, 2.31], ["As", -2.11, 0.67, -3.22], ["As", 3.22, 0.67, 2.11], ["As", 0.51, -2.24, -3.38], ["As", 3.39, -2.25, -0.5], ["As", -2.23, 3.41, -0.52], ["As", 0.53, 3.41, 2.23], ["Ga", -3.64, -0.79, -1.96], ["Ga", 1.96, -0.79, 3.64], ["Ga", -0.88, -3.66, -1.91]], "-2": [["Ga", -0.49, 1.08, -1.04], ["Ga", 0.04, -1.35, 1.67], ["Ga", 2.29, 0.39, 1.42], ["Ga", 2.55, -1.35, -0.67], ["As", -1.85, -0.31, -2.52], ["As", -1.84, 2.55, 0.39], ["As", -1.63, -3.02, 0.45], ["As", 1.04, 2.45, -2.39], ["As", -1.74, -0.33, 3.21], ["Ga", -3.14, -1.74, -1.0], ["Al", -3.19, 1.08, 1.84], ["As", 1.14, -2.98, -2.27], ["As", 1.12, 2.31, 3.05], ["Ga", -0.33, -1.73, -3.83], ["Ga", -0.33, 3.87, 1.8], ["As", 3.81, 2.36, 0.47]]}}}, "notes": {"on all the methods": ["Charges from +2 to −4 were calculated, in a supercell of 64 atoms whose images lie 11.3 Å apart. There, at one mean-value k-point, away from Γ, VASP relaxed 117 defect structures with PBEsol, and then, with r²SCAN, the best at each charge that the defect held. A relaxation stops, often at its first step in the second functional, once it is predicted to gain under 4 meV more in the first or 8 meV in the second (16 after its first step), and that gain is counted. One that runs out of steps may have up to 50 meV left. The size correction (after Kumagai and Oba) uses a static permittivity of 13.1. Of the structures in PBEsol, 56 began from random distortions on the reported site, at charges of +2, +1, 0, −1, −2 and −3, and four of these came to no usable end. Where PBEsol left other forms near the best there, the lowest few were relaxed in r²SCAN too. Last, nine in PBEsol began from the best structure of a nearby charge, which led to a lower state at a charge of +1. That stage, with its finds carried to nearby charges, lowered the first supercell's own state by 0.08 eV at +1. Since the first supercell's size can decide between close structures, ten more of them, at charges of +2, +1, 0, −1 and −2, were relaxed in r²SCAN in a larger one too. No clearly lower state came of that. Each of two sites of As had its own search through the charges. The numbers here are for the site As2, on which the defect costs least in r²SCAN, to within 0.05 eV, at a charge of 0.", "The levels on the other site are only for information, and are from r²SCAN's energies in the first supercell, counted from HSE06's valence-band top. On As1 it costs 0.14 eV more in mid-gap, and has (+2/0) at 0.42 eV; (0/−2) at 1.11 eV.", "Only the nearest neighbours are listed, so longer bonds may be left out.", "An element's sites are numbered in the order in which the structure lists them.", "Every value leaves out spin–orbit coupling, which in r²SCAN narrows the host's gap by 0.10 eV (10%).", "The host was relaxed with its symmetry kept. On a coarser k-mesh that both codes took, VASP's gap with the supercell's PAW files differs from our DFT code's in HSE06 by −0.015 eV (−1.0%), and in DD-RSH-CAM by −0.066 eV (−3.8%). The conduction-band bottom is set by our DFT code's gap, so depths below it from VASP's cells would change by as much against VASP's own.", "DD-RSH-CAM's share of exact exchange comes from the electronic permittivity in r²SCAN, and wasn't made self-consistent. Fitted to the screening in the random-phase approximation on r²SCAN's bands, its inverse range is 1.20 Å⁻¹.", "The search can still miss a lower structure. In 91 settled defects of a random sample, twelve further random starting structures at each charge that they held lowered the least energy at some Fermi level by over 0.1 eV in 11, in r²SCAN's first supercell. The median of those falls was 0.4 eV (17% of the gap), and the largest 1.9 eV. Counting unstable charges too, 27 of 424 states fell by over 0.1 eV. This record's values include no such further random structures.", "At a charge of +1, the search's last stage replaced its earlier state, for a gain of under 0.5 eV. That earlier state could still be the lower in a larger supercell or a hybrid.", "To scale any error here, 0.1 eV is 6.7% of this crystal's gap in HSE06. The tests and other runs of ours that the methods' notes cite mostly used earlier builds of the programs."], "on r²SCAN": ["Aligned by the mean electrostatic potential, HSE06's valence-band top lies 0.17 eV below r²SCAN's, and its conduction-band bottom 0.25 eV above r²SCAN's, whose gap is 1.06 eV with the supercell's settings. Unless it is said below, a deep level stays put while those edges move, so its depth changes by that edge's shift.", "With r²SCAN, VASP also relaxed the states that are stable or nearly so in a larger supercell, of 128 atoms whose images lie 16.0 Å apart, and corrected them likewise. That changed their energies by +0.06 eV at +2, +0.21 eV at +1, +0.29 eV at 0, +0.14 eV at −1 and +0.03 eV at −2. In that cell they and the perfect crystal were last relaxed with four k-points in place of one, which by itself changed their energies by up to 0.09 eV. The results include those changes, while the structures and the relaxation that follows a capture are the first cell's. Any other charge takes the change of the nearest one that was repeated. Counting from the valence-band top, the first cell alone gave (+2/0) at 0.44 eV; (0/−2) at 1.22 eV. A still larger cell might move (+2/0), (0/−2) and the formation energy by up to as much again, either way.", "The level (+2/0) takes more than one electron at once (negative U), and there the charge +1 lies 0.16 eV higher. The level (0/−2) takes more than one electron at once (negative U), and there the charge −1 lies 0.10 eV higher.", "At a charge of +2, it has 1 Ga at 1.59 Å, where As had 4 Ga at 2.46 Å (of which 3 Ga are now 3.11 to 3.35 Å away), and lies 0.8 Å off the site. At a charge of 0, it has 1 Ga at 1.58 Å, where As had 4 Ga at 2.46 Å (of which 3 Ga are now 2.66 to 3.23 Å away), and lies 1.0 Å off the site. At a charge of −2, it has 2 Ga at 1.57 to 2.15 Å, where As had 4 Ga at 2.46 Å (of which 2 Ga are now 2.73 to 2.97 Å away), and lies 1.2 Å off the site, and one Ga atom has moved 0.8 Å towards the defect's site.", "These energies put the crystal 2 meV per atom above its competing phases of other formulas, which is within the functional's error, so it is taken as level with them, which narrows the chemical potentials' range or fixes them.", "At a charge of +2 the defect can capture an electron from the conduction-band bottom, which frees 0.77 eV. The atoms then move, by 5.3 amu^½ Å in mass-weighted distance, and give 0.30 eV to phonons, so the emission peaks at 0.47 eV. Of that relaxation, 0.03 eV is the correction for the cell's size, mostly for the ions' polarisation beyond it. The motion and its forces are only those within the cell. The two states' parabolas cross 0.18 eV up, which is the classical barrier to capture without light. Any error in HSE06's gap passes into these energies. The two charges' structures weren't found in matching places and orientations, and copies that are alike in the crystal can differ in energy in this supercell at its one k-point. So the final state was relaxed again from its copy nearest the initial structure, and ended 0.29 eV higher. The forces lead towards that copy, so the relaxation and distance above are to it. This capture is at the level (+2/+1), 0.71 eV above the valence-band top and 0.77 eV below the conduction-band bottom. That isn't among the levels above, since the state at a charge of +1 misses being stable by 0.16 eV where it comes nearest. In that state, with one unpaired electron and 59% of the atoms' spin on four Ga, it has 1 Ga at 1.56 Å, where As had 4 Ga at 2.46 Å (of which 3 Ga are now 2.97 to 3.13 Å away), and lies 0.8 Å off the site. With the atoms held, the captured electron's level lies near its band as the supercell's own run has that, which needn't be at the edge from which these energies count. So it may be mixed with that band's states, which would weaken the forces, and the phonons' energy, the Huang–Rhys factor and any emission's width aren't settled. In our tests of an earlier version of this method in GaN, emission peaks were 0.15 to 0.9 eV too low, or 4 to 26% of its gap.", "These numbers aren't settled, and are only for information. With the Fermi level at the valence-band top, the formation energy came out at 8.98 eV at a charge of −4.", "H₂ is taken as no richer than at 1000 K and 1 bar, and all else is at 0 K.", "The chemical potentials rest on energies at 0 K in r²SCAN, by our DFT code, of the elements, the host and any competing phases, each relaxed within its symmetry and searched for lower magnetic states in small cells. Those phases were picked from lists of known and predicted crystals by earlier calculations and learned potentials' estimates, so one may have been missed. Unmeasured cells that seem to be only the host with a little of the guest weren't counted."], "on HSE06": ["Our DFT code then relaxed the perfect cell and eight of the defect's structures in HSE06, on the same lattice. The perfect cell's atoms hardly moved. The valence-band top and the gap of 1.48 eV are HSE06's by our DFT code for the crystal's own cell, whose atoms were relaxed likewise, but on a k-mesh and with its symmetry kept. That hardly changed the gap.", "At each structure's end our DFT code searched for a lower electronic state, with the net spin free. The atoms were held in that search, so it can miss a state that is lower only once they have moved. For the states that count it found none more than 0.03 eV lower.", "At a charge of −2 the defect was also relaxed from the structure and spin that it has in DD-RSH-CAM, which gave no clearly lower state that it holds tightly.", "With r²SCAN, VASP also relaxed the states that are stable or nearly so in a larger supercell, of 128 atoms whose images lie 16.0 Å apart, and corrected them likewise. That changed their energies by +0.06 eV at +2, +0.21 eV at +1, +0.29 eV at 0, +0.14 eV at −1 and +0.03 eV at −2. In that cell they and the perfect crystal were last relaxed with four k-points in place of one, which by itself changed their energies by up to 0.09 eV. HSE06 wasn't run in that cell, and its energies at those charges are given the same changes. A still larger cell might move a level by up to as much again, either way. Any other charge takes the change of the nearest one that was repeated.", "As the Fermi level rises through the gap, the defect's charge goes from +2 to 0, then −2. (+2/0) lies 0.63 eV above the valence-band top and 0.85 eV below the conduction-band bottom. It takes more than one electron at once (negative U), and there the charge +1 lies 0.21 eV higher. (0/−2) lies 1.13 eV above the valence-band top and 0.36 eV below the conduction-band bottom. It takes more than one electron at once (negative U), and there the charge −1 lies 0.17 eV higher.", "Counting from the valence-band top, the study from r²SCAN's energies, in the same gap, has (+2/0) at 0.55 eV; (0/−2) at 1.09 eV.", "At a charge of +2, it has 1 Ga at 1.62 Å, where As had 4 Ga at 2.46 Å (of which 3 Ga are now 3.15 to 3.32 Å away), and lies 0.7 Å off the site. At a charge of 0, it has 3 Ga at 1.55 to 2.65 Å, where As had 4 Ga at 2.46 Å (of which 1 Ga is now 3.22 Å away), and lies 1.0 Å off the site. At a charge of −2, it has 3 Ga at 1.56 to 2.61 Å, where As had 4 Ga at 2.46 Å (of which 1 Ga is now 2.85 Å away), and lies 1.1 Å off the site, and one Ga atom has moved 1.2 Å towards the defect's site.", "The defect's own relaxation in HSE06 gained 0.01 eV at +2, 0.01 eV at +1, 0.01 eV at 0, 0.01 eV at −1, 0.07 eV at −2, 0.02 eV at −3 and 0.01 eV at −4.", "The following capture's numbers are only for information, and aren't settled, since one of its two states isn't counted as stable. At a charge of +1 the defect can capture a hole from the valence-band top, which frees 0.84 eV. The atoms then move, by 4.6 amu^½ Å in mass-weighted distance, and give 0.43 eV to phonons, so the emission peaks at 0.41 eV. By the forces that set off that motion, the phonons' mean energy is 41 meV, and so the Huang–Rhys factor is 11. That makes the band 0.31 eV wide at half its height in the cold, and 0.39 eV at 300 K. The two states' parabolas cross 0.09 eV up, which is the classical barrier to capture without light. Any error in HSE06's gap passes into these energies. This capture is at the level (+2/+1), 0.84 eV above the valence-band top and 0.64 eV below the conduction-band bottom. That isn't among the levels above, since the state at a charge of +1 misses being stable by 0.21 eV where it comes nearest. In that state, with one unpaired electron and 47% of the atoms' spin on three Ga, it has 1 Ga at 1.60 Å, where As had 4 Ga at 2.46 Å (of which 3 Ga are now 2.97 to 3.10 Å away), and lies 0.8 Å off the site."], "on DD-RSH-CAM": ["Our DFT code then relaxed the perfect cell and eight of the defect's structures in DD-RSH-CAM, on the same lattice. The perfect cell's atoms moved by up to 0.01 Å, which gained 0.00 eV, and the defect's structures were given the same moves beforehand. The valence-band top and the gap of 1.71 eV are DD-RSH-CAM's by our DFT code for the crystal's own cell, whose atoms were relaxed likewise, but on a k-mesh and with its symmetry kept. That hardly changed the gap. DD-RSH-CAM's share of exact exchange falls from 100% at short range to 9% at long range, which is the inverse of the crystal's electronic permittivity, and is half way between at 0.4 Å.", "At each structure's end our DFT code searched for a lower electronic state, with the net spin free. The atoms were held in that search, so it can miss a state that is lower only once they have moved. For the states that count it found none more than 0.03 eV lower.", "At a charge of −2 the defect was also relaxed from the structure and spin that it has in HSE06, which gave no clearly lower state that it holds tightly.", "With r²SCAN, VASP also relaxed the states that are stable or nearly so in a larger supercell, of 128 atoms whose images lie 16.0 Å apart, and corrected them likewise. That changed their energies by +0.06 eV at +2, +0.21 eV at +1, +0.29 eV at 0, +0.14 eV at −1 and +0.03 eV at −2. In that cell they and the perfect crystal were last relaxed with four k-points in place of one, which by itself changed their energies by up to 0.09 eV. DD-RSH-CAM wasn't run in that cell, and its energies at those charges are given the same changes. A still larger cell might move a level by up to as much again, either way. Any other charge takes the change of the nearest one that was repeated.", "As the Fermi level rises through the gap, the defect's charge goes from +2 to 0, then −2. (+2/0) lies 0.59 eV above the valence-band top and 1.12 eV below the conduction-band bottom. It takes more than one electron at once (negative U), and there the charge +1 lies 0.22 eV higher. (0/−2) lies 1.16 eV above the valence-band top and 0.55 eV below the conduction-band bottom. It takes more than one electron at once (negative U), and there the charge −1 lies 0.11 eV higher.", "Counting from the valence-band top, the study from r²SCAN's energies, in HSE06's gap of 1.5 eV, has (+2/0) at 0.55 eV; (0/−2) at 1.09 eV. That puts (+2/0) 0.93 eV and (0/−2) 0.40 eV below HSE06's conduction-band bottom.", "At a charge of +2, it has 1 Ga at 1.64 Å, where As had 4 Ga at 2.46 Å (of which 3 Ga are now 3.08 to 3.26 Å away), and lies 0.7 Å off the site. At a charge of 0, it has 3 Ga at 1.58 to 2.63 Å, where As had 4 Ga at 2.46 Å (of which 1 Ga is now 3.14 Å away), and lies 1.0 Å off the site. At a charge of −2, it has 3 Ga at 1.60 to 2.61 Å, where As had 4 Ga at 2.46 Å (of which 1 Ga is now 2.89 Å away), and lies 1.1 Å off the site, and one Ga atom has moved 0.9 Å towards the defect's site.", "At a charge of −4 it can rearrange, but the best such structure that was found misses being stable by 0.59 eV where it comes nearest: it has 2 Ga at 1.60 to 1.88 Å, where As had 4 Ga at 2.46 Å (of which 2 Ga are now 2.66 to 2.72 Å away), and lies 1.2 Å off the site, and one Ga atom has moved 0.9 Å towards the defect's site.", "The defect's own relaxation in DD-RSH-CAM gained 0.02 eV at +2, 0.03 eV at +1, 0.02 eV at 0, 0.02 eV at −1, 0.04 eV at −2, 0.03 eV at −3 and 0.03 eV at −4.", "The following capture's numbers are only for information, and aren't settled, since one of its two states isn't counted as stable. At a charge of +2 the defect can capture an electron from the conduction-band bottom, which frees 0.90 eV. Its luminescence isn't settled, since in one parabola the forces would account for under half of the relaxation within the cell (as where a bond forms or breaks, or more rarely where one k-point sets the two states' unlike orientations apart in energy), so these numbers are only for information. The atoms then move, by 4.5 amu^½ Å in mass-weighted distance, and give 0.60 eV to phonons, so the emission peaks at 0.30 eV. Of that relaxation, 0.03 eV is the correction for the cell's size, mostly for the ions' polarisation beyond it. The motion and its forces are only those within the cell. By the forces that set off that motion, the phonons' mean energy is 25 meV, and so the Huang–Rhys factor is 24. That makes the band 0.29 eV wide at half its height in the cold, and 0.43 eV at 300 K. The two states' parabolas cross 0.04 eV up, which is the classical barrier to capture without light. Any error in DD-RSH-CAM's gap passes into these energies. The two charges' structures weren't found in matching places and orientations, and copies that are alike in the crystal can differ in energy in this supercell at its one k-point. So the final state was relaxed again from its copy nearest the initial structure, and ended 0.14 eV higher. The relaxation above is to the state as first found, and is unsure by at least that difference, which is 23% of it. This capture is at the level (+2/+1), 0.81 eV above the valence-band top and 0.90 eV below the conduction-band bottom. That isn't among the levels above, since the state at a charge of +1 misses being stable by 0.22 eV where it comes nearest. In that state, with one unpaired electron and 46% of the atoms' spin on three Ga, it has 1 Ga at 1.62 Å, where As had 4 Ga at 2.46 Å (of which 3 Ga are now 2.90 to 3.03 Å away), and lies 0.8 Å off the site."]}, "run_times": ["HSE06 single point, with a search for lower states, in our DFT code, 2 runs (64 atoms): 566 to 582 s each on 8 vCPUs (AMD EPYC, Intel Xeon).", "HSE06 relaxation, with a search for lower states, in our DFT code, 10 runs (64 atoms): 282 to 2,109 s each on 8 vCPUs (AMD EPYC, Intel Xeon).", "HSE06 band edges of the host in our DFT code, 2 runs (16 atoms): 48 to 54 s each on 16 vCPUs (Intel Xeon).", "HSE06 relaxation of the host's own cell in our DFT code (16 atoms): 37 s on 16 vCPUs (Intel Xeon).", "DD-RSH-CAM single point, with a search for lower states, in our DFT code, 2 runs (64 atoms): 654 to 847 s each on 8 vCPUs (AMD EPYC).", "DD-RSH-CAM relaxation, with a search for lower states, in our DFT code, 10 runs (64 atoms): 507 to 4,475 s each on 8 vCPUs (AMD EPYC, Intel Xeon).", "DD-RSH-CAM band edges of the host in our DFT code, 2 runs (16 atoms): 48 to 57 s each on 16 vCPUs (AMD EPYC).", "DD-RSH-CAM relaxation of the host's own cell in our DFT code (16 atoms): 61 s on 8 vCPUs (AMD EPYC).", "HSE06 single point of a reference in our DFT code, 2 runs (2 atoms): 5 to 65 s each on 8 vCPUs (AMD EPYC).", "r²SCAN single point, with a search for lower states, in our DFT code, 4 runs (64 atoms): 65 to 197 s each on 8 vCPUs (AMD EPYC, Intel Xeon).", "r²SCAN single point of a reference in our DFT code, 2 runs (2 atoms): 4 to 7 s each on 8 vCPUs (AMD EPYC).", "G₀W₀ of the host in our DFT code (16 atoms): 100 s on 16 vCPUs (Intel Xeon).", "G₀W₀ of a doped supercell in our DFT code, 2 runs (64 atoms): 231 to 254 s each on 16 vCPUs (Intel Xeon)."]}